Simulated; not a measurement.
{"material": "amorphous SiO₂/largely crystalline HfO₂ with an oxide layer of 50% Gd and 50% Ho", "family": "dipole layers between amorphous silica and largely crystalline hafnia", "design": {"dopant": "Ho", "codopant": "Gd", "share": 50}, "added_cations_1e14_per_cm2": {"Gd": 3.63, "Ho": 3.63}, "method": "Learned potentials made this structure. NEP89 quenched the two films, and PET-MAD relaxed them, and then, with every mass set to 25 u, melted the middle of the stack at 5000 K, held it at 3200 K for 4.5 ps, cooled it to 1400 K in 9 ps and then to 100 K, and relaxed it. r²SCAN in VASP at 420 eV (PAW, Γ point, dipole correction) then relaxed it for up to 12 steps, towards 0.12 eV/Å. Atoms tagged 0 stayed where the potentials put them, and those tagged 2 moved as one body. A threshold shift is the vacuum step of a blank, which is the same stack with a layer of HfO₂, less this stack's. The learned potential is poor for open 4f shells, so it melted Y in place of Gd, and only the DFT relaxation tells the two apart. There Gd is trivalent, with its 4f electrons held in the core, so their levels are left out of the gap. The learned potential is poor for open 4f shells, so it melted Y in place of Ho, and only the DFT relaxation tells the two apart. There Ho is trivalent, with its 4f electrons held in the core, so their levels are left out of the gap. Our DFT code has no PAW file of Eu, Gd or Yb with 4f in the core, so VASP calculated these cells. The undoped ones are our DFT code's.", "check_against_measurements": "This method missed its check: for six elements, differences between mean shifts were 0.32 V off, where 0.25 was allowed and predicting no change gives 0.44. That supports a large change's direction, and not its size. The other quantities are unchecked. Measured with Gd alone, in other stacks: about −0.35 V from a cap of unknown dose, though +0.11 V without the gate's silicon overlayer (Caraveo-Frescas et al., Applied Physics Letters, 2012). No measured shift was compared for Ho.", "limits": "There is no silicon channel, gate metal or fixed charge, and the layer was put at the interface by hand. The potentials have no explicit long-range electrostatics. PET-MAD's energies favour large dipoles more than r²SCAN's do, so it probably exaggerates differences between layers. The slab's free faces can set its gap. The melt's height is fixed by an assumed volume for each oxide, which the added thickness mostly repeats.", "note": "This is one small glass. Its step scatters from glass to glass by 0.6 to 1.2 V, depending on the layer, so only the mean of many is a prediction. A state's shares are of its weight inside VASP's PAW spheres, and another division would give other shares.", "caution": "Some of these results are doubtful; see the notes after them.", "zero_of_the_shifts": "The blank only adds HfO₂ to HfO₂, which should shift nothing, yet its vacuum step lies 0.26 ± 0.05 V from that of the stack with no layer, for an unknown cause. So the zero of these shifts is unsure by about that much, and those from the blank were mostly more negative than the measured ones.", "threshold_shift_of_all_cells_V": {"mean": -0.358, "standard_error": 0.07, "cells": 127, "mean_from_the_stack_with_no_layer": -0.099}, "r2SCAN": {"vacuum_step_hafnia_less_silica_eV": -1.756, "slab_gap_eV": 3.749, "highest_filled_state_shares": {"Si": 0.0, "O": 0.91, "Hf": 0.01, "Gd": 0.06, "Ho": 0.01}, "lowest_empty_state_shares": {"Si": 0.0, "O": 0.16, "Hf": 0.77, "Gd": 0.0, "Ho": 0.07}, "threshold_shift_V": 0.14, "largest_force_left_eV_per_angstrom": 0.241, "dopants": {"Gd": {"effective_coordination_number": 5.67, "oxygen_bond_angstrom": 2.319, "share_of_its_oxygens_on_Si": 0.47, "share_of_its_oxygens_on_Hf": 0.41}, "Ho": {"effective_coordination_number": 4.83, "oxygen_bond_angstrom": 2.228, "share_of_its_oxygens_on_Si": 0.22, "share_of_its_oxygens_on_Hf": 0.83}}, "Si_O_Si_bridges": 42, "oxygens_on_one_Si": 12, "O_O_bonds": 0}, "structure_from_the_learned_potentials": {"cell_angstrom": [10.5, 10.5, 29.0], "elements": "Si O Si O O O O O O Si O O O O Si Si O Si O Si O O O O Si O Si Si O O Si O O Si Si Si O O O Si O Si O O O Si Si Si Si O O O O O O O O O O O Si Si O O Si O O Si O O O O Hf O O O O O O O O O O O Hf Hf Hf O Hf O O O O O Hf Hf O O Hf O Hf O O O Hf O O O O Hf Hf O O Hf O O O O Hf Hf O O Hf Hf O O Hf O O Hf O O O Hf Hf O O O Hf O Hf O Hf O Gd O O O Ho Gd O Gd O O Gd O Ho O Ho O Ho O O O", "tags": "11101010110010101110000110000110000010011010110111100110111000100001110011112122211211121222111221212222121122212221211121121112211112211221222211111111111111111111", "positions_angstrom": [[3.139, 9.79, 11.411], [0.051, 0.891, 10.211], [2.359, 0.553, 16.238], [9.895, 1.526, 6.088], [8.221, 5.725, 12.594], [2.95, 8.216, 5.366], [1.556, 9.906, 11.877], [3.954, 6.67, 8.791], [9.381, 9.944, 12.002], [0.254, 0.346, 11.725], [7.539, 0.433, 5.32], [5.524, 9.154, 5.291], [3.145, 8.918, 10.034], [8.316, 4.594, 7.732], [7.814, 9.83, 11.4], [4.426, 3.384, 8.614], [3.219, 3.005, 12.484], [7.196, 4.772, 8.918], [1.974, 2.576, 10.254], [0.412, 2.685, 6.631], [1.203, 8.597, 7.278], [1.874, 0.763, 8.256], [1.94, 2.366, 6.215], [7.1, 6.333, 9.403], [6.464, 7.257, 10.591], [10.326, 4.081, 6.066], [7.068, 9.426, 5.761], [8.041, 10.284, 8.361], [0.317, 2.795, 8.26], [5.654, 8.421, 9.797], [10.198, 2.805, 13.538], [9.375, 7.399, 7.312], [2.1, 6.208, 6.86], [9.219, 7.242, 5.694], [4.06, 9.236, 6.021], [2.875, 1.327, 7.066], [0.549, 3.97, 14.191], [3.12, 4.274, 8.286], [8.546, 5.795, 5.369], [8.707, 4.652, 11.473], [6.84, 0.071, 12.41], [1.636, 7.568, 6.088], [7.668, 8.188, 11.382], [5.764, 4.244, 8.261], [7.654, 4.055, 10.34], [3.361, 2.343, 11.048], [8.265, 1.59, 6.197], [4.241, 8.245, 9.038], [0.416, 6.619, 10.48], [4.544, 3.027, 10.183], [7.706, 10.365, 9.907], [0.289, 7.352, 5.161], [3.415, 0.221, 6.022], [9.879, 5.344, 10.592], [3.931, 9.162, 12.656], [9.588, 9.929, 8.025], [9.064, 3.297, 12.393], [3.698, 0.767, 11.097], [0.448, 1.563, 12.766], [7.849, 1.303, 7.776], [10.303, 8.498, 8.075], [2.657, 5.803, 8.335], [1.6, 6.016, 9.542], [7.112, 9.356, 7.393], [8.732, 4.411, 6.188], [4.313, 8.902, 7.572], [8.168, 8.371, 5.16], [1.032, 1.75, 9.251], [3.185, 9.784, 15.599], [10.386, 7.928, 9.602], [4.19, 2.051, 7.712], [7.878, 3.098, 5.695], [6.906, 7.496, 16.454], [8.957, 0.864, 17.803], [0.874, 5.853, 20.143], [8.636, 9.008, 16.815], [0.747, 4.181, 23.839], [3.822, 3.019, 19.823], [4.249, 4.181, 23.839], [0.748, 9.43, 23.84], [9.5, 1.772, 21.83], [3.979, 0.234, 20.148], [4.803, 7.49, 14.757], [7.749, 9.429, 23.839], [7.533, 9.834, 18.407], [4.826, 5.06, 16.9], [6.04, 6.868, 19.672], [4.25, 9.429, 23.839], [2.53, 4.637, 19.626], [6.0, 9.747, 22.02], [5.997, 1.774, 21.83], [9.5, 9.746, 22.019], [10.144, 9.098, 14.718], [7.718, 5.787, 20.201], [3.98, 2.846, 14.254], [2.498, 8.279, 23.41], [4.246, 6.989, 23.777], [2.82, 8.577, 18.433], [9.5, 3.03, 23.412], [6.033, 0.818, 18.445], [4.249, 5.614, 22.309], [7.751, 4.18, 23.84], [7.751, 6.988, 23.78], [4.25, 1.74, 23.786], [9.494, 6.472, 19.253], [2.499, 4.498, 22.021], [6.538, 5.58, 15.924], [0.831, 0.082, 16.551], [9.5, 4.494, 22.017], [5.999, 3.029, 23.413], [9.5, 8.278, 23.411], [5.257, 6.788, 17.792], [0.749, 6.988, 23.784], [4.25, 0.367, 22.314], [2.493, 7.025, 21.826], [1.072, 3.015, 19.389], [0.75, 1.739, 23.785], [5.837, 8.852, 19.5], [9.299, 0.187, 15.721], [4.43, 9.743, 18.305], [2.501, 1.777, 21.831], [3.619, 4.563, 15.329], [9.423, 1.674, 19.603], [2.499, 3.031, 23.414], [10.334, 8.241, 19.059], [0.819, 0.344, 20.168], [2.445, 1.518, 19.629], [6.0, 4.497, 22.021], [6.0, 7.022, 21.828], [5.945, 2.478, 19.501], [7.445, 7.764, 14.5], [4.229, 5.77, 20.194], [7.472, 0.258, 15.028], [7.75, 0.364, 22.312], [0.749, 5.616, 22.31], [10.16, 6.024, 17.454], [5.825, 3.706, 13.809], [7.749, 1.738, 23.782], [0.751, 0.367, 22.313], [1.46, 6.895, 15.437], [7.751, 5.614, 22.31], [9.502, 7.022, 21.828], [5.999, 8.279, 23.41], [2.5, 9.75, 22.022], [9.316, 7.75, 13.174], [9.262, 2.047, 14.648], [8.127, 0.197, 20.159], [5.925, 9.251, 16.864], [0.351, 8.198, 16.8], [6.182, 5.91, 13.673], [2.815, 5.036, 17.765], [5.642, 9.639, 14.353], [7.9, 2.881, 19.676], [5.1, 1.237, 14.314], [2.835, 8.053, 14.23], [2.511, 1.95, 15.447], [7.131, 1.958, 13.664], [7.704, 7.512, 18.44], [1.672, 8.429, 20.128], [0.62, 7.131, 12.0], [1.376, 4.87, 15.999], [5.606, 6.512, 11.685], [5.652, 3.728, 18.028], [3.05, 0.824, 17.76]]}, "structure_after_r2SCAN": {"cell_angstrom": [10.5, 10.5, 29.0], "elements": "Si O Si O O O O O O Si O O O O Si Si O Si O Si O O O O Si O Si Si O O Si O O Si Si Si O O O Si O Si O O O Si Si Si Si O O O O O O O O O O O Si Si O O Si O O Si O O O O Hf O O O O O O O O O O O Hf Hf Hf O Hf O O O O O Hf Hf O O Hf O Hf O O O Hf O O O O Hf Hf O O Hf O O O O Hf Hf O O Hf Hf O O Hf O O Hf O O O Hf Hf O O O Hf O Hf O Hf O Gd O O O Ho Gd O Gd O O Gd O Ho O Ho O Ho O O O", "tags": "11101010110010101110000110000110000010011010110111100110111000100001110011112122211211121222111221212222121122212221211121121112211112211221222211111111111111111111", "positions_angstrom": [[3.088, 9.748, 11.329], [0.023, 0.82, 10.175], [2.205, 0.177, 16.042], [9.895, 1.526, 6.088], [8.133, 5.491, 12.593], [2.95, 8.216, 5.366], [1.506, 9.768, 11.794], [3.954, 6.67, 8.791], [9.336, 9.814, 11.952], [0.202, 0.208, 11.666], [7.539, 0.433, 5.32], [5.524, 9.154, 5.291], [3.096, 8.927, 9.932], [8.316, 4.594, 7.732], [7.774, 9.702, 11.369], [4.426, 3.384, 8.614], [3.114, 2.962, 12.464], [7.196, 4.753, 8.889], [1.916, 2.562, 10.245], [0.412, 2.685, 6.631], [1.203, 8.597, 7.278], [1.874, 0.763, 8.256], [1.94, 2.366, 6.215], [7.119, 6.323, 9.315], [6.431, 7.177, 10.51], [10.326, 4.081, 6.066], [7.068, 9.426, 5.761], [8.041, 10.284, 8.361], [0.317, 2.795, 8.26], [5.636, 8.402, 9.798], [10.077, 2.564, 13.476], [9.375, 7.399, 7.312], [2.1, 6.208, 6.86], [9.219, 7.242, 5.694], [4.06, 9.236, 6.021], [2.875, 1.327, 7.066], [0.351, 3.733, 14.204], [3.12, 4.274, 8.286], [8.546, 5.795, 5.369], [8.7, 4.504, 11.436], [6.758, -0.137, 12.384], [1.636, 7.568, 6.088], [7.64, 8.053, 11.337], [5.764, 4.244, 8.261], [7.654, 3.996, 10.275], [3.302, 2.322, 11.025], [8.265, 1.59, 6.197], [4.236, 8.241, 9.018], [0.429, 6.583, 10.472], [4.501, 3.011, 10.185], [7.682, 10.298, 9.9], [0.289, 7.352, 5.161], [3.415, 0.221, 6.022], [9.844, 5.356, 10.64], [3.86, 9.02, 12.518], [9.588, 9.929, 8.025], [9.085, 3.115, 12.255], [3.632, 0.742, 11.087], [0.433, 1.378, 12.743], [7.849, 1.303, 7.776], [10.303, 8.498, 8.075], [2.657, 5.803, 8.335], [1.593, 5.973, 9.537], [7.112, 9.356, 7.393], [8.732, 4.411, 6.188], [4.313, 8.902, 7.572], [8.168, 8.371, 5.16], [0.996, 1.721, 9.242], [2.938, 9.389, 15.346], [10.398, 7.904, 9.607], [4.19, 2.051, 7.712], [7.878, 3.098, 5.695], [6.888, 7.118, 16.346], [8.796, 0.503, 17.634], [0.724, 5.319, 19.933], [8.568, 8.628, 16.703], [0.616, 3.693, 23.596], [3.688, 2.519, 19.596], [4.117, 3.694, 23.596], [0.617, 8.943, 23.597], [9.369, 1.284, 21.587], [3.751, -0.336, 19.923], [4.454, 7.076, 14.346], [7.617, 8.942, 23.596], [7.394, 9.466, 18.234], [4.705, 4.707, 16.743], [5.934, 6.458, 19.48], [4.118, 8.942, 23.596], [2.411, 4.156, 19.442], [5.868, 9.26, 21.777], [5.866, 1.286, 21.587], [9.368, 9.259, 21.776], [10.035, 8.829, 14.615], [7.591, 5.333, 19.971], [3.828, 2.53, 14.2], [2.366, 7.792, 23.167], [4.114, 6.502, 23.534], [2.633, 8.155, 18.132], [9.368, 2.542, 23.169], [5.862, 0.401, 18.284], [4.118, 5.127, 22.066], [7.619, 3.693, 23.597], [7.62, 6.501, 23.537], [4.119, 1.252, 23.543], [9.394, 6.07, 19.077], [2.367, 4.011, 21.778], [6.408, 5.265, 15.782], [0.683, -0.233, 16.489], [9.368, 4.006, 21.774], [5.868, 2.542, 23.17], [9.368, 7.791, 23.168], [5.149, 6.42, 17.632], [0.617, 6.5, 23.541], [4.119, -0.12, 22.071], [2.362, 6.538, 21.583], [0.914, 2.5, 19.17], [0.618, 1.252, 23.542], [5.682, 8.429, 19.3], [9.159, -0.127, 15.612], [4.294, 9.275, 18.081], [2.369, 1.29, 21.588], [3.472, 4.225, 15.243], [9.329, 1.276, 19.407], [2.367, 2.544, 23.171], [10.289, 7.804, 18.907], [0.703, -0.138, 19.95], [2.315, 1.034, 19.383], [5.869, 4.01, 21.778], [5.868, 6.535, 21.585], [5.83, 2.085, 19.28], [7.245, 7.485, 14.398], [4.112, 5.285, 19.982], [7.309, -0.073, 15.048], [7.619, -0.123, 22.069], [0.617, 5.129, 22.067], [10.042, 5.634, 17.289], [5.675, 3.36, 13.761], [7.618, 1.251, 23.539], [0.619, -0.121, 22.07], [1.251, 6.61, 15.268], [7.62, 5.126, 22.067], [9.371, 6.535, 21.585], [5.867, 7.792, 23.166], [2.369, 9.263, 21.779], [9.192, 7.488, 13.104], [9.115, 1.708, 14.501], [8.016, -0.245, 19.955], [5.785, 8.797, 16.677], [0.327, 7.939, 16.678], [5.957, 5.582, 13.51], [2.702, 4.669, 17.634], [5.413, 9.248, 14.252], [7.778, 2.434, 19.495], [4.941, 0.913, 14.3], [2.475, 7.708, 13.799], [2.337, 1.586, 15.282], [6.939, 1.612, 13.72], [7.612, 7.165, 18.339], [1.617, 8.032, 19.905], [0.739, 7.048, 12.006], [1.22, 4.637, 15.916], [5.554, 6.338, 11.507], [5.542, 3.334, 17.819], [2.988, 0.39, 17.533]]}, "notes_on_the_results": {"known_limit": "Where our DFT code holds a lanthanide's 4f shell in the core, it uses pslibrary's PAW files with an added f projector. That projector was set by agreement with VASP, so a repeat in VASP isn't wholly independent. "}, "run_times": ["melt and quench of 2 cells with the learned potential PET-MAD, 64 runs (164 atoms): 2,110 to 5,670 s each on 4 vCPUs (AMD EPYC, Intel Xeon).", "r²SCAN relaxation in VASP, 128 runs (164 atoms): 1,532 to 10,243 s each on 16 vCPUs (AMD EPYC, Intel Xeon).", "HSE06 single point in VASP, 4 runs (164 atoms): 1,679 to 2,540 s each on 16 vCPUs (AMD EPYC, Intel Xeon)."]}